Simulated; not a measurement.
{"formula": "BaCu2Se2", "space_group": "Pnma", "property": "point defect", "of": {"defect": "Ba on Cu's site", "site": ["Cu", "4c", 0.0555, 0.25, 0.8885]}, "method": {"name": "HSE06 supercell at one k-point, with the atoms held where r²SCAN left them after a search in PBEsol, and corrected for its size", "program": "VASP 6.6.1, with our DFT code for the band gap and the permittivities, and pydefect 0.10.1 for the correction"}, "notes": ["Charges from +1 to −1 were calculated, in a supercell of 60 atoms whose images lie 9.6 Å apart. There, at one mean-value k-point, away from Γ, VASP relaxed eleven defect structures with PBEsol, and then, with r²SCAN, the best at each charge that the defect held. A relaxation stops, often at its first step in the second functional, once it is predicted to gain under 4 meV more in the first or 8 meV in the second, and that gain is counted. One that runs out of steps may have up to 50 meV left. The size correction (after Kumagai and Oba) uses a static permittivity of 15.8 to 17.5 by axis. Of two sites it is on the one that is lowest at a charge of +1, by 0.27 eV in PBEsol. Its other charges were started only there, and on another site its levels may differ.", "Only the nearest neighbours are listed, so longer bonds may be left out.", "A shallow level's depth isn't the hybrid's own, since the model takes its mass and permittivity from the study in r²SCAN.", "The remaining notes are on the crystal's structure and ground state.", "r²SCAN puts Cu's and Ag's filled d levels too high, so such a compound's gap is typically 0.6 to 1.1 eV too narrow, and can close."], "caution": "Some of these results are doubtful; see the notes after them.", "structure": {"cell": {"a": 9.576, "b": 4.198, "c": 10.783}, "sites": [["Ba", "4c", 0.2414, 0.25, 0.1772], ["Cu", "4c", 0.0555, 0.25, 0.8885], ["Cu", "4c", 0.0783, 0.25, 0.4572], ["Se", "4c", 0.341, 0.25, 0.4608], ["Se", "4c", 0.4788, 0.25, 0.8309]], "relaxed_in": "r²SCAN", "starting_structure": "a measured one from the Crystallography Open Database"}, "values": {"host_band_gap_eV": 1.69, "stable_charges": [1, 0], "further_charges_may_be_stable": true, "transition_levels": [{"charges": "+1/0", "above_valence_band_eV": 1.68, "below_conduction_band_eV": 0.01, "kind": "shallow donor"}]}, "ground_state": {"method": "r²SCAN", "program": "our DFT code", "energy_above_hull_meV_per_atom": 1, "magnetic_order": "none"}, "notes_on_the_results": {"notes": ["VASP then ran HSE06 on two of the defect's structures and on the perfect cell, with the atoms held. Those are the states that were stable in r²SCAN or might become so, and the hybrid hasn't tested any other charge. The valence-band top is the perfect cell's highest level, moved by r²SCAN's step from its k-point to the true top, and the gap of 1.7 eV is HSE06's by our DFT code.", "As the Fermi level rises through the gap, the defect's charge goes from +1 to 0. (+1/0) is shallow: no deeper state of its electron was found, and a hydrogen-like model with a calculated band mass of 0.25 free-electron masses binds it by roughly 0.012 eV. No negative state was found to be stable in the gap.", "Counting from the valence-band top, the study from r²SCAN's energies, in the same gap, has (+1/0) shallow, about 0.012 eV from the conduction-band bottom by a hydrogen-like model.", "At a charge of +1, it has 4 Se at 2.87 to 3.03 Å and 1 Cu at 3.48 Å, where Cu had 4 Se at 2.45 to 2.62 Å and 1 Cu at 3.36 Å, and lies 0.3 Å off the site.", "In HSE06 some of the charge is in a band at a charge of 0, so that state is left out.", "At a charge of −1 the extra electrons spread widely from each of the search's usual starting structures that settled in PBEsol, whose conduction band lies too low. So four distorted starting structures were relaxed again at a k-point where that band lies 0.55 eV higher. None gave a settled structure with those electrons localised in the gap. A DX centre isn't ruled out.", "These further numbers aren't settled. A state at a charge of 0 isn't counted, since some of the charge is in a band. If it is counted, then by HSE06's own states, at +1 and 0, (+1/0) lies 0.07 eV inside the conduction band. The energy of so spread an electron depends on the cell. At its one k-point, the perfect crystal's lowest empty level lies 0.40 eV above the conduction-band bottom, and the electron gains up to 0.10 eV by exchange with itself.", "The remaining notes are on the crystal's structure and ground state.", "An estimate puts this formula's other structure higher. It rests on a stored DFT result in our DFT code's r²SCAN+D3, shifted by a fit to the scale of our DFT code's r²SCAN. Only the shift depends on a structure that a learned potential relaxed."], "on_the_method": {"known_error": "This sort of defect wasn't checked systematically, but donors' levels deeper than 0.1 eV were 0.3 eV from measured ones on average, and anion vacancies' 0.5 eV."}}, "run_times": {"this_property": ["Our DFT code, r²SCAN single point (20 atoms, 24 k-points): 17 s on 4 vCPUs (AMD EPYC).", "Our DFT code, HSE06 single point (20 atoms, 63 k-points): 2.5 min on 32 vCPUs (AMD EPYC).", "Our DFT code, r²SCAN single point with band energies (20 atoms, 63 k-points, bands at 4 k-points): 33 s on 4 vCPUs (AMD EPYC).", "Our DFT code, r²SCAN DFPT Γ-point phonons, permittivity and Born charges with their ground state (20 atoms, 60 k-points, 220-point k-mesh for the density and further k-points of its own for the field's response): 11 min on 16 vCPUs (AMD EPYC).", "pydefect, finite-size charge corrections, 11 runs: 2 to 3 s each on 4 vCPUs, summing to 27 s.", "Its runs, timed or not, include those on the perfect crystal, and the semilocal search for the defect's structures."]}}